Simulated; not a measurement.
{"formula": "K2TcI4Cl2", "space_group": "C2/m", "property": "electric field gradients and quadrupole couplings", "method": {"name": "r²SCAN+rVV10", "program": "dft", "known_error": "In our tests on 74 crystals, none a known magnet or with a U, 83 quadrupole couplings lay typically 10% from the measured ones, but small ones can be far off, and in four salts with nearly degenerate d orbitals Fe's Mössbauer splittings were mostly 1.6 to 3 times too large."}, "notes": ["The gradients are for atoms at rest. Vzz is the tensor's principal value of largest size. A coupling is the size of eQVzz/h, for the isotope's tabulated quadrupole moment Q (Stone, IAEA, INDC(NDS)-0833, 2021).", "Spin–orbit coupling is left out, which can move the gradients at and beside I. In our tests it moved some heavy elements' by next to nothing, and Bi's in Bi₂Se₃ by over half.", "The gradients are those of the magnetic state, whose order, uneven filling of the orbitals or slight distortion can give a site a gradient or an asymmetry that the structure's symmetry forbids. Where it makes a site's atoms differ, the largest is given. An NQR line leaves out the hyperfine field of that order, which would split it.", "The remaining notes are on the crystal's structure and ground state.", "Without a U, the gap in r²SCAN+rVV10 of a compound with moments on an open d shell can be several times too narrow.", "r²SCAN+rVV10 can choose the wrong magnetic order, or give one to a crystal that really has none."], "values": {"sites": {"K": {"Vzz_1e21_V_per_m2": -0.79, "asymmetry": 0.32, "isotope": "39K", "quadrupole_coupling_size_MHz": 1.15, "highest_NQR_line_MHz": 0.582}, "Tc": {"Vzz_1e21_V_per_m2": -5.35, "asymmetry": 0.03, "isotope": "99Tc", "quadrupole_coupling_size_MHz": 16.7, "highest_NQR_line_MHz": 2.78}, "I": {"Vzz_1e21_V_per_m2": 46.9, "asymmetry": 0.15, "isotope": "127I", "quadrupole_coupling_size_MHz": 780, "highest_NQR_line_MHz": 233}, "Cl": {"Vzz_1e21_V_per_m2": 14.0, "asymmetry": 0.0, "Vzz_axis": "towards a neighbouring Tc", "isotope": "35Cl", "quadrupole_coupling_size_MHz": 27.7, "highest_NQR_line_MHz": 13.8}}}, "structure": {"cell": {"a": 12.651, "b": 7.867, "c": 7.901, "beta": 128.89}, "sites": [["K", "4i", 0.2492, 0, 0.7941], ["Tc", "2a", 0, 0, 0], ["I", "8j", 0.033, 0.2457, 0.2762], ["Cl", "4i", 0.2358, 0, 0.1854]], "relaxed_in": "r²SCAN+rVV10", "starting_structure": "a calculated one from the Alexandria database"}, "ground_state": {"method": "r²SCAN+rVV10", "program": "dft", "energy_above_hull_meV_per_atom": 15, "magnetic_order": "antiferromagnetic"}, "notes_on_the_results": {"notes": ["By Löwdin's projections, Cl's p orbital along the axis of Vzz holds 1.66 electrons, and the two across it 1.91 each on average. These counts move charge from anions to cations, so they compare only between sites with like neighbours, and to about 0.03 electron. In our tests such counts followed large changes of a gradient, but not always those of about 10%."]}, "run_times": {"this_property": ["r²SCAN+rVV10 single point with electric field gradients (18 atoms, 64 k-points, spin-polarised): 46 s on 16 vCPUs (Intel Xeon).", "r²SCAN+rVV10 single point (18 atoms, 64 k-points, spin-polarised): 53 s on 16 vCPUs (Intel Xeon).", "Together these used 26 vCPU-minutes."]}}